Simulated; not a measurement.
{"formula": "Ca2RhAgC", "space_group": "P4/mmm", "property": "plasma frequency and Fermi velocity", "method": {"name": "r²SCAN", "program": "The DFT code and BoltzTraP2 26.3.1", "known_error": "In our tests on 28 metals, its plasma frequencies missed the measured ones by 13% in the median and were mostly too high, most of all in the magnets Fe and FeSn, at 1.7 and 2.6 times the measured."}, "notes": ["BoltzTraP2 interpolated the bands from 195 irreducible k-points. The sums over the Fermi surface are at 300 K, without spin–orbit coupling. The plasma frequency is Drude's, unscreened. All electrons are taken to have one mean free path λ, which isn't calculated. Correlations that make electrons heavier are left out."], "structure": {"cell": {"a": 5.133, "c": 3.825}, "sites": [["Ca", "2e", 0, 0.5, 0.5], ["Rh", "1a", 0, 0, 0], ["Ag", "1c", 0.5, 0.5, 0], ["C", "1b", 0, 0, 0.5]], "relaxed_in": "r²SCAN", "starting_structure": "a calculated one from the Alexandria database"}, "values": {"plasma_frequency_eV": 4.58, "rms_fermi_velocity_1e5_m_per_s": 6.93, "resistivity_times_mean_free_path_1e-16_ohm_m2": 16.7, "lowest_plasma_frequency_eV": 2.45, "highest_plasma_frequency_eV": 7.14, "resistivity_times_mean_free_path_along_best_axis_1e-16_ohm_m2": 6.97, "resistivity_times_mean_free_path_along_worst_axis_1e-16_ohm_m2": 55.9}, "ground_state": {"method": "r²SCAN", "program": "dft", "energy_above_hull_meV_per_atom": 87, "magnetic_order": "none"}, "notes_on_the_results": {"notes": ["The plasma frequency is 2.45 eV in the ab plane and 7.14 along c, with a root mean square of 4.58. On their own k-mesh, these sums have 0.34 states per eV and atom at the Fermi level.", "The resistivity times λ is 55.9 × 10⁻¹⁶ Ω m² in the ab plane and 6.97 along c, with a harmonic mean of 16.7."]}, "run_times": {"this_property": ["r²SCAN single point with band energies, 3 runs (5 atoms, 432 k-points): from 7 s (bands at 84 k-points) to 11 s (bands at 320 k-points) on 4 vCPUs (AMD EPYC), summing to 28 s.", "BoltzTraP2, band interpolation and Boltzmann transport, 2 runs (5 atoms, 5 bands): 5 s (84 irreducible k-points) and 5 s (195 irreducible k-points) on 4 vCPUs (AMD EPYC).", "Together these used 2.5 vCPU-minutes."]}}